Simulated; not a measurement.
{"step": "Hf(HCl)N* → HfN* + HCl*", "face": "HfN(100)", "about": "Part of a network of reactions for the thermal atomic layer deposition of HfN on itself. The slab was cut from the crystal at rev-vdW-DF2's lattice (a = 4.529 Å), and is 6.9 Å thick, with its lowest 50% of atoms held and Hf and N outermost. In rev-vdW-DF2 it had the lowest surface energy of 6 endings with the film's own formula, of 6 low-index faces that aren't polar, each in its smallest cell. In rev-vdW-DF2's tests of this slab with Cl, CO and an adatom, a finer k-mesh than the energies' moved an energy of adsorption by up to 0.02 eV (1.1%), a wider cell (where the site was the same) by 0.01 eV (0.6%), and more held layers by 0.07 eV (3.0%), where the percentages are of those energies' mean size. Its low work function can bring the program's warning of density in the vacuum, but 7.5 Å more vacuum moved the energies of NH₃, NH₂ and Br by at most 0.001 eV (0.1% of their binding). Vibrations are taken on a rigid slab, so by the reduced mass the stretch of a bond to one of its N, other than H's, can be a quarter or more too low.", "method": "Plane-wave PAW DFT in our DFT code. rev-vdW-DF2 made the structures and vibrations, from starts that learned potentials proposed, and r²SCAN+rVV10, optB88-vdW and RPBE are single points on those structures. optB88-vdW is close kin to rev-vdW-DF2, so their agreement shows little, and RPBE has no dispersion, so it binds large fragments too weakly. A star marks what is adsorbed. Each fragment is alone in its cell on a clean face, where a film that grows is crowded and rough. Energies are electronic, with no zero-point energy unless they say so. The slab is Hf40N40, with its lowest 40 atoms held, in a cell of 1.03 nm² by 30 Å, with a dipole correction. Its k-mesh is 2×2 shifted for structures and 3×3 for energies, which are extrapolated from a Gaussian smearing of 0.2 eV. Each energy had a search for lower electronic states. rev-vdW-DF2's also tested for a magnet, and the other methods have spin only where it found one. Wavenumbers are with the slab held still, so by the reduced mass the stretch of a bond to one of its atoms is too low, by up to about half where that atom is much the lighter. Reactants and products are each at their lowest found, and apart, from runs that aren't among those timed here. Atoms count as bonded within 1.22 times the sum of their covalent radii plus 0.1 Å, and hollows of different stacking aren't told apart.", "search": "The learned potential PET-MAD began 36 scans and 80 guesses with the bonds half made, and refined the lowest, which it also tried at 24 other places. Another learned potential climbed from 32 copies of the lowest tops. DFT tried 3 of the lowest paths, and a lower one may exist. Moves between sites and conformers are taken to be faster than the step. One calculator jumped between all these structures, which is the likely cause of any warning on its trajectory's energy.", "known_errors": ["Against 15 barriers of small molecules on Ru, Rh, Ir and NiAl, derived from measurements (three are those of functionals that match molecular beams, one of them RPBE), the mean absolute error was 0.41 eV (46% of the mean size) in rev-vdW-DF2, 0.50 (55%) in r²SCAN+rVV10, 0.35 (39%) in optB88-vdW and 0.16 (18%) in RPBE. On average rev-vdW-DF2 put the 7 from the gas 0.56 eV (77%) too low, the 5 splittings on the surface 0.29 eV (31%) too low and the 3 recombinations 0.28 eV (22%) too high. In rev-vdW-DF2, 29 differences between them of over 0.2 eV (0.87 on average) were 58% off, and 86% had the right sign. So rev-vdW-DF2 missed our pass mark (0.2 eV and 25%, with differences under 50% off and 85% right in sign). RPBE met it. Trends between faces are barely tested. No measured case had a halogen, a precursor or a large ligand, or was on Mo or a silicide.", "In all 26 whole reactions that were checked against tabulated enthalpies (of metal halides, carbonyls and RuO₄), all four methods put the way from the gaseous precursor to the film too far uphill, by a mean 1.6 to 1.9 eV a molecule (47% to 57% of the mean size). Their spread doesn't show this error, and how it's shared among the steps is unknown.", "A random 162 steps were searched again on PET-MAD alone, about three times as hard and from another seed. In rev-vdW-DF2 its top was over 0.1 eV lower (about 14% of a typical barrier) in 24, and that much higher in 11. Only 10 of the lower ones were converged saddles that lead to the products, and those were at most 0.5 eV lower.", "As a test of the program alone, VASP made r²SCAN+rVV10 single points on the same structures for 1099 steps of smaller fragments without spin. Its barriers differed from our DFT code's by a mean 0.004 eV (0.6% of their mean size), and by at most 0.03."], "outcome": "On the lowest proposed path DFT couldn't converge this step's saddle, so the barrier is only an estimate, which may be too high or too low. The top is no stationary point: DFT relaxed it with its reacting coordinates held where PET-MAD's path was highest, and with springs on any other bond within the adsorbate that was about to part. ", "in_rev-vdW-DF2": {"apart": {"HfN*": "Hf to 4 Hf and 1 N; N to 1 Hf"}, "along_the_path": {"top": {"eV_against_the_top_on_the_structures_mesh": 0.0, "parting_Hf1–Cl2_Å": 3.58, "bonded": "Hf to 4 Hf and 1 N; N to 1 Hf"}}, "at_the_top": {"bonds_to_the_slab_Å": {"Hf1–N(s)": [2.12], "Hf1–Hf(s)": [2.98, 3.18, 3.18, 3.27], "N4–Hf(s)": [2.0]}, "own_bonds_Å": {"Cl2–H3": 1.3, "Hf1–N4": 1.87}, "bader_charge_e": -0.48, "bader_charges_e": {"Hf1": 0.98, "Cl2": -0.3, "H3": 0.24, "N4": -1.4}, "work_function_eV": {"clean": 2.87, "with_it": 3.12}, "d_band_centre_of_the_bonded_atoms_when_clean_eV": 1.44, "largest_move_of_a_slab_atom_Å": 0.32, "wavenumbers_cm-1": "29i 17 52 56 100 154 182 226 300 589 755 2750", "structure_Å": "Hf1 0.00 0.00 2.11; Cl2 1.57 -2.62 3.97; H3 2.49 -2.84 4.86; N4 -0.83 -1.68 2.14; Hf(s) 1.08 2.15 -0.10; Hf(s) 2.12 -0.96 -0.06; Hf(s) -2.05 1.13 -0.05; Hf(s) -1.02 -2.02 0.17; N(s) 0.03 0.06 0.00"}}, "notes": ["Hf(HCl)N* has no energy, as it relaxed to HfHNCl*.", "HCl* has no energy, as it relaxed to Cl* + H*."], "run_times": ["a search for a fragment's poses with the learned potential PET-MAD (84 atoms): 1,437 s on 16 vCPUs (Intel Xeon).", "a search for a step's saddles with the learned potential PET-MAD (84 atoms): 2,761 s on 16 vCPUs (AMD EPYC).", "rev-vdW-DF2 search for a saddle and its ends in our DFT code, with the learned potential PET-MAD choosing the steps, 2 runs (84 atoms): 904 to 6,221 s each on 16 vCPUs (AMD EPYC, Intel Xeon).", "rev-vdW-DF2 relaxation of a slab in our DFT code (80 atoms): 41 s on 16 vCPUs (AMD EPYC).", "rev-vdW-DF2 single point on a slab in our DFT code, with a search for lower electronic states, 3 runs (80 to 84 atoms): 124 to 738 s each on 16 vCPUs (AMD EPYC, Intel Xeon).", "r²SCAN+rVV10 single point on a slab in our DFT code, with a search for lower electronic states, 2 runs (80 to 84 atoms): 189 to 332 s each on 16 vCPUs (AMD EPYC, Intel Xeon).", "optB88-vdW single point on a slab in our DFT code, with a search for lower electronic states, 2 runs (80 to 84 atoms): 70 to 120 s each on 16 vCPUs (AMD EPYC).", "RPBE single point on a slab in our DFT code, with a search for lower electronic states, 2 runs (80 to 84 atoms): 63 to 89 s each on 16 vCPUs (AMD EPYC).", "searches for saddles and their ends with a learned potential, and not DFT (84 atoms): 26 s on one shared H100.", "rev-vdW-DF2 force constants of an adsorbate by finite differences in our DFT code (84 atoms): 625 s on 16 vCPUs (Intel Xeon)."]}